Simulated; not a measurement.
{"formula": "MnFe5Ni6", "space_group": "Cmmm", "property": "magnetic ground state among collinear orders", "method": {"name": "r²SCAN", "program": "dft", "known_error": "On metals of V to Ni other than oxides and halides in our tests, it told rightly whether a magnet has a net moment or is an antiferromagnet in 82 of 96, made strong magnets' net moments 14% too large on average, and gave moments to 13 of 22 that have no magnetic order. Its competing phases and elements may have used any of our builds. Put on one zero, their energies agreed within 0.13 meV per atom in nine of ten, but about one magnetic run in fifty ended in another state."}, "notes": ["The moments are spins alone, and a site's is that within a sphere whose radius is about 0.4 of its atom's shortest bond.", "A label such as Fe1 counts that element's sites, in the structure's order.", "Moments that are too large can reverse the polarisation's sign, as they do in iron.", "r²SCAN puts the magnetic metals Cr, Fe and Co too low in energy beside many of their compounds, so one that has been made can seem unstable, most of all where that element is among its competing phases.", "In our tests r²SCAN made most magnetic metals' net moments too large, a few by over half. A weak moment can be several times too large, and even a large one may not be real."], "caution": "Some of these results are doubtful; see the notes after them.", "structure": {"cell": {"a": 3.615, "b": 10.837, "c": 6.957}, "sites": [["Mn", "2a", 0, 0, 0], ["Fe", "2d", 0, 0, 0.5], ["Fe", "4i", 0, 0.328, 0], ["Fe", "4j", 0, 0.3342, 0.5], ["Ni", "4l", 0, 0.5, 0.2493], ["Ni", "8n", 0, 0.1675, 0.2535]], "relaxed_in": "r²SCAN", "starting_structure": "a calculated one from the Alexandria database"}, "values": {"magnetic_order": "ferromagnetic", "kind_of_order_is_decided_in_this_method": true, "net_moment_μB_per_formula_unit": 22.2, "magnetisation_T": 1.9, "site_moments_μB": {"Mn": 3.52, "Fe1": 3.0, "Fe2": 2.97, "Fe3": 2.98, "Ni1": 0.8, "Ni2": 0.79}, "spin_polarisation_at_fermi_level_percent": -54, "list_of_orders": [{"order": "parallel spins", "energy_meV_per_magnetic_atom": 0}, {"order": "Fe opposed to Mn (spins opposed in none of the Fe2–Fe2 pairs at 2.47 Å, all of the Fe2–Mn pairs at 2.59 Å and all of the Fe1–Mn pairs at 3.49 Å)", "energy_meV_per_magnetic_atom": 46}, {"order": "spins opposed in none of the Fe2–Fe2 pairs at 2.47 Å, none of the Fe2–Mn pairs at 2.59 Å and half of the Fe1–Mn pairs at 3.49 Å", "energy_meV_per_magnetic_atom": 54}, {"order": "spins opposed in all of the Fe2–Fe2 pairs at 2.47 Å, all of the Fe2–Mn pairs at 2.59 Å and none of the Fe1–Mn pairs at 3.49 Å", "energy_meV_per_magnetic_atom": 121}]}, "ground_state": {"method": "r²SCAN", "program": "dft", "energy_above_hull_meV_per_atom": 30}, "notes_on_the_results": {"notes": ["By their coarse meshes of k-points, the list's energies can be several meV off.", "The polarisation is averaged over about 0.1 eV, and is negative since it favours the minority spin.", "This is the lowest state found from 37 collinear starts. The list's distances and energies, per Mn or Fe or Ni atom, are from rougher runs with fewer k-points, on the structure relaxed from parallel spins. With the two compared states relaxed and with the full k-points, the best other state lies 41 meV per Mn or Fe or Ni atom higher. The list leaves out further states, from +70 up."]}}